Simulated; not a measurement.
{"material": "Pt₃Ga₇", "family": "compounds of solder joints and wire bonds", "design": {"compound": "Pt3Ga7", "pad": "Pt", "solder": "Ga"}, "formula": "Pt3Ga7", "started_from": "a structure of the plain compound from a list of calculated crystals, which a learned potential may have relaxed", "space_group_of_that_start": "Im-3m", "method": "r²SCAN, at 0 K, with the cell and atoms relaxed and without spin–orbit coupling", "check_against_measurements": {"summary": "For plain compounds the change of volume passed its check against diffraction, where differences between two missed by 1.6 percentage points (root mean square, 106 crystals), or 2.1 for those of Fe and Co (19). Differences in the heat missed calorimetry's by 11 kJ for each mole of atoms on 44 crystals, and by 9 on 8 of Fe and Co. Young's modulus was compared with measurements on 15, one of them calculated in another structure, while Fe₃Al, tried later, gave no value. The energy above rivals is unchecked.", "properties": {"change of volume": {"bar": "met", "least_change_taken_as_resolved": "2.2 percentage points"}, "heat of reaction": {"bar": "missed, with an error in a change of 11 kJ for each mole of atoms, against a bar of 8 and 27 for predicting no change", "least_change_taken_as_resolved": "11.1 kJ/mol of atoms"}, "Young's modulus": {"bar": "missed, with an error in a ratio of a factor of 1.33, against a bar of 1.22 and 1.58 for predicting no change", "least_change_taken_as_resolved": "34%"}}}, "warnings": "The compound is in the lowest of the ordered structures that were tried, which isn't always the one that is known, and it may form only when hot or under pressure. Most measured compounds of Cu, Ni, Fe and Co give out more heat than is calculated, so a positive heat needn't mean that one doesn't form. The rivals are the elements and a list of binary compounds, calculated in the same way, with no solid solutions or ternary compounds. Phonons aren't tested.", "volume_change_on_forming_from_the_solid_elements_percent": -5.59, "heat_of_formation_kJ_per_mole_of_atoms": -53.93, "energy_above_its_rivals_kJ_per_mole_of_atoms": 0.77, "rivals_lowest_mixture_by_shares_of_the_atoms": {"Ga": 0.1, "PtGa2": 0.9}, "largest_move_of_an_atom_on_relaxing_angstrom": 0.01, "largest_strain_of_the_cells_shape_percent": 0.0, "passes_the_test_of_stability": true, "test_of_stability": "On relaxing, no atom moves by over 0.6 Å and the cell's shape strains by at most 12%. The crystal also lies at most 5 kJ for each mole of atoms above its rivals, or, if the compound without additives already lies above its own rivals, at most 5 kJ more than that.", "volume_cubic_angstrom_per_atom": 17.013, "density_g_per_cm3": 10.476, "structure_before_relaxing": {"cell_angstrom": [[-4.4625, 4.4625, 4.4625], [4.4625, -4.4625, 4.4625], [4.4625, 4.4625, -4.4625]], "symbols": ["Ga", "Ga", "Ga", "Ga", "Ga", "Ga", "Ga", "Ga", "Ga", "Ga", "Ga", "Ga", "Ga", "Ga", "Pt", "Pt", "Pt", "Pt", "Pt", "Pt"], "fractional_positions": [[0.25, 0.5, 0.75], [0.5, 0.25, 0.75], [0.25, 0.75, 0.5], [0.5, 0.75, 0.25], [0.75, 0.5, 0.25], [0.75, 0.25, 0.5], [-0.0, 0.32698, 0.0], [0.32698, 0.0, 0.0], [-0.0, 0.0, 0.32698], [0.67302, 0.67302, 0.67302], [-0.0, 0.67302, 0.0], [0.67302, 0.0, 0.0], [-0.0, 0.0, 0.67302], [0.32698, 0.32698, 0.32698], [0.65826, 0.0, 0.65826], [-0.0, 0.34174, 0.34174], [0.34174, 0.34174, 0.0], [0.34174, 0.0, 0.34174], [-0.0, 0.65826, 0.65826], [0.65826, 0.65826, 0.0]]}, "structure_after_relaxing": {"cell_angstrom": [[-4.3979, 4.3979, 4.3979], [4.3979, -4.3979, 4.3979], [4.3979, 4.3979, -4.3979]], "symbols": ["Ga", "Ga", "Ga", "Ga", "Ga", "Ga", "Ga", "Ga", "Ga", "Ga", "Ga", "Ga", "Ga", "Ga", "Pt", "Pt", "Pt", "Pt", "Pt", "Pt"], "fractional_positions": [[0.25, 0.5, 0.75], [0.5, 0.25, 0.75], [0.25, 0.75, 0.5], [0.5, 0.75, 0.25], [0.75, 0.5, 0.25], [0.75, 0.25, 0.5], [0.0, 0.32873, 0.0], [0.32873, 0.0, 0.0], [0.0, 0.0, 0.32873], [0.67127, 0.67127, 0.67127], [0.0, 0.67127, 0.0], [0.67127, -0.0, 0.0], [0.0, -0.0, 0.67127], [0.32873, 0.32873, 0.32873], [0.65908, 0.0, 0.65908], [0.0, 0.34092, 0.34092], [0.34092, 0.34092, 0.0], [0.34092, 0.0, 0.34092], [0.0, 0.65908, 0.65908], [0.65908, 0.65908, 0.0]]}, "hill_moduli_GPa": {"young": 158.4, "bulk": 129.7, "shear": 61.1}, "elastic_constants_in_the_relaxed_structures_axes_GPa": [[218.6, 85.2, 85.2, 0.0, 0.0, 0.0], [85.2, 218.6, 85.2, 0.0, 0.0, 0.0], [85.2, 85.2, 218.6, 0.0, 0.0, -0.0], [0.0, 0.0, 0.0, 57.6, -0.0, -0.0], [0.0, 0.0, 0.0, -0.0, 57.6, -0.0], [0.0, 0.0, -0.0, -0.0, -0.0, 57.6]], "elasticity": "Voigt order xx, yy, zz, yz, xz, xy, with engineering shears, from stresses under strains of about 1% with the atoms relaxed. The moduli are Hill's means for random grains.", "run_times": ["r²SCAN relaxation of the cell, 2 runs (20 atoms): 36 to 48 s each on 16 vCPUs (AMD EPYC).", "r²SCAN relaxation in a strained cell, 3 runs (20 atoms): 109 to 145 s each on 16 vCPUs (AMD EPYC, Intel Xeon).", "r²SCAN bands in the DFT code (20 atoms): 9 s on 16 vCPUs (AMD EPYC)."]}